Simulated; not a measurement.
{"formula": "Ca2SiO4", "space_group": "Pnma", "property": "surface energy and band edges", "of": {"face": "(1 1 0)", "termination": "2 O, with SiO at 0.75 Å beneath it as cut"}, "method": {"name": "r²SCAN on a slab", "program": "dft"}, "notes": ["The cut isn't flat, but goes round some atoms.", "The cut breaks 18.1 Ca–O (2.29 to 2.39 Å) bonds per nm², for the two new faces together.", "The slab is bare and stoichiometric. A learned potential (PET-OMat) chose its cut and starting positions, from which r²SCAN relaxed it.", "The remaining notes are on the crystal's structure and ground state.", "The gap in r²SCAN is typically 20 to 30% too narrow, by our tests."], "caution": "Some of these results are doubtful; see the notes after them.", "values": {"surface_energy_J_per_m2": null, "ionisation_energy_eV": null, "electron_affinity_eV": null}, "structure": {"cell": {"a": 11.208, "b": 6.747, "c": 5.075}, "sites": [["Ca", "4a", 0, 0, 0], ["Ca", "4c", 0.2193, 0.25, 0.4904], ["Si", "4c", 0.4036, 0.25, 0.9272], ["O", "4c", 0.0391, 0.25, 0.7027], ["O", "4c", 0.4073, 0.25, 0.2475], ["O", "8d", 0.1623, 0.5555, 0.297]], "relaxed_in": "r²SCAN", "starting_structure": "a measured one from the Crystallography Open Database", "slab": {"atoms": 56, "thickness_A": 11.6, "surface_cell": {"a": 5.08, "b": 13.08, "gamma": 90.0}}}, "ground_state": {"method": "r²SCAN", "program": "dft", "energy_above_hull_meV_per_atom": 0, "magnetic_order": "none"}, "notes_on_the_results": {"notes": ["More than 3.5 Å below the face, neighbouring atoms move 1.1 Å against each other as the slab relaxes, so it may no longer be a piece of this crystal. So its figures are unreliable, and none is given as a value."], "on_the_method": {"known_error": "None applies, since it gives no value."}}, "run_times": {"this_property": ["The learned potential PET-OMat, first guess at the structure, which DFT may not use (28 atoms): 11 s on 4 vCPUs (Intel Xeon).", "The learned potential PET-OMat, screening and relaxations of candidate slabs, 3 runs (at most 128 atoms): from 2.4 min (1 face) to 7.5 min (13 faces) on 16 vCPUs (Intel Xeon), summing to 12 min.", "r²SCAN relaxation in a fixed cell, 5 runs (cell with vacuum): from 73 s (28 atoms, 12 k-points, 6 steps) to 22 min (56 atoms, 8 k-points, 22 steps) on 16 vCPUs (AMD EPYC), summing to 35 min.", "r²SCAN single point, 5 runs (28 atoms): from 8 s (36 k-points) to 18 s (12 k-points, cell with vacuum) on 4 vCPUs (AMD EPYC), summing to 63 s.", "r²SCAN single point, 5 runs (cell with vacuum): from 19 s (56 atoms, 12 k-points) to 1.7 min (56 atoms, 8 k-points) on 16 vCPUs, summing to 4.2 min.", "r²SCAN single point with band energies, 2 runs (cell with vacuum): 60 s (56 atoms, 12 k-points, bands at 22 k-points) and 3.9 min (84 atoms, 8 k-points, bands at 18 k-points) on 16 vCPUs (AMD EPYC).", "r²SCAN single point with band energies, 2 runs (28 atoms, bands at 1 k-point): 8 s (18 k-points) and 8 s (16 k-points) on 4 vCPUs (AMD EPYC).", "HSE06 single point with band energies (28 atoms, 18 k-points, bands at 2 k-points): 79 s on 16 vCPUs (AMD EPYC).", "HSE06 single point, 2 runs (6 k-points, cell with vacuum): 1.7 min (28 atoms) and 11 min (56 atoms) on 16 vCPUs (AMD EPYC).", "Together these used 19 vCPU-hours.", "These runs were for 3 cuts of its faces together."]}}